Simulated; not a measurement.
{"formula": "Zr3Te", "space_group": "P4/mmm", "property": "plasma frequency and Fermi velocity", "method": {"name": "r²SCAN", "program": "The DFT code and BoltzTraP2 26.3.1", "known_error": "In our tests on 28 metals, its plasma frequencies missed the measured ones by 13% in the median and were mostly too high, most of all in the magnets Fe and FeSn, at 1.7 and 2.6 times the measured."}, "notes": ["BoltzTraP2 interpolated the bands from 216 irreducible k-points. The sums over the Fermi surface are at 300 K, without spin–orbit coupling. The plasma frequency is Drude's, unscreened. All electrons are taken to have one mean free path λ, which isn't calculated. Correlations that make electrons heavier are left out."], "caution": "The crystal's structure or ground state is in some doubt; see the notes after the results.", "values": {"plasma_frequency_eV": 3.87, "rms_fermi_velocity_1e5_m_per_s": 4.3, "resistivity_times_mean_free_path_1e-16_ohm_m2": 14.9, "lowest_plasma_frequency_eV": 3.43, "highest_plasma_frequency_eV": 4.62, "resistivity_times_mean_free_path_along_best_axis_1e-16_ohm_m2": 11.6, "resistivity_times_mean_free_path_along_worst_axis_1e-16_ohm_m2": 17.4}, "structure": {"cell": {"a": 3.743, "c": 6.436}, "sites": [["Zr", "1a", 0, 0, 0], ["Zr", "2h", 0.5, 0.5, 0.2573], ["Te", "1b", 0, 0, 0.5]], "relaxed_in": "r²SCAN", "starting_structure": "a calculated one from the Alexandria database"}, "ground_state": {"method": "r²SCAN", "program": "dft", "energy_above_hull_meV_per_atom": 100, "magnetic_order": "none"}, "notes_on_the_results": {"notes": ["The plasma frequency is 3.43 eV in the ab plane and 4.62 along c, with a root mean square of 3.87. On their own k-mesh, these sums have 0.70 states per eV and atom at the Fermi level.", "The resistivity times λ is 17.4 × 10⁻¹⁶ Ω m² in the ab plane and 11.6 along c, with a harmonic mean of 14.9.", "The remaining notes are on the crystal's structure and ground state.", "The crystal lies 100 meV per atom above another structure of this formula, one from the Materials Project in space group I-4."]}, "run_times": {"this_property": ["r²SCAN single point with band energies, 3 runs (4 atoms, 486 k-points): from 7 s (bands at 90 k-points) to 17 s (bands at 216 k-points) on 4 vCPUs (AMD EPYC), summing to 34 s.", "BoltzTraP2, band interpolation and Boltzmann transport, 2 runs (4 atoms, 4 bands): 3 s (216 irreducible k-points) and 4 s (90 irreducible k-points) on 4 vCPUs (AMD EPYC).", "Together these used 2.7 vCPU-minutes."]}}